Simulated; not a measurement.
{"formula": "Bi2MoSbO8", "space_group": "Cmmm", "property": "orbital make-up of the electronic states", "method": {"name": "r²SCAN+U (U = 2.7 eV on Mo), with Löwdin's projections of the states", "program": "our DFT code", "known_error": "In our tests on eleven compounds of Cr to Ni, VASP's U, which acts on other orbitals than our DFT code's, gave the d states 1 to 9 points more of the valence edge, in one made the lowest empty state another band's, and moved the d states' centre up by up to 0.4 eV and the anion's p down by up to 0.6 in the five where those were compared, while another choice of orbitals often changes a share by 10 to 60% of itself."}, "notes": ["Our DFT code projects the states on free atoms' orbitals, made orthogonal by Löwdin's method, and our own script averages over energy, so counts and shares are approximate.", "A shell's centre is the mean energy of the middle 80% of its filled states, over all its element's atoms, and its marks are the means around their 10% and 90% points. Its count includes its share of the bonds, so a formally empty shell has one too.", "What a shell has below the lowest energy that is counted, as in the 2s bands of N, O and F, is left out, so its count can be short.", "Energies are from the valence-band top, and states are counted down to −12 eV, or −17 for Bi 6s and Sb 5s. A shell may have gaps between its marks, so its centre is a mean and needn't be a level. Weight in a distant band can pull a mark far out, and the centre too.", "The U lowers the filled states of the shell that it acts on and raises the empty ones, so these figures depend on its size.", "The shares of the highest filled and the lowest empty state are means over any states that are degenerate with them. Those within 0.3 eV can differ, since a flatter band nearby can outweigh that state.", "The rest of the states lies in shells that aren't named, such as most elements' outer s, or in no orbital, as between the atoms. Most metals' empty p shells aren't projected on, so their neighbours' counts and shares take in part of that weight.", "These states are calculated without spin–orbit coupling, which would split Bi 6p and Sb 5p.", "The remaining notes are on the crystal's structure and ground state.", "The gap in r²SCAN+U may be too narrow, but a U on Mo or W can also open a gap in a crystal that is really a metal.", "r²SCAN+U can choose the wrong magnetic order, or give one to a crystal that really has none.", "A U can give moments to a compound with one d electron that really has none, as it does the metal SrVO₃, and VO₂, whose ions really pair."], "caution": "The crystal's structure or ground state is in some doubt; see the notes after the results.", "values": {"filled_shells": {"Bi 6s": {"electrons_per_atom": 1.8, "centre_eV": -8.48, "lower_mark_eV": -10.8, "upper_mark_eV": -0.8}, "Bi 6p": {"electrons_per_atom": 1.2, "centre_eV": -4.81, "lower_mark_eV": -7.0, "upper_mark_eV": -2.7}, "Mo 4d": {"electrons_per_atom": 3.5, "centre_eV": -4.41, "lower_mark_eV": -6.4, "upper_mark_eV": -1.6}, "Sb 5s": {"electrons_per_atom": 0.8, "centre_eV": -8.81, "lower_mark_eV": -10.7, "upper_mark_eV": -5.6}, "Sb 5p": {"electrons_per_atom": 1.1, "centre_eV": -5.51, "lower_mark_eV": -6.7, "upper_mark_eV": -2.9}, "O 2p": {"electrons_per_atom": 5.0, "centre_eV": -3.5, "lower_mark_eV": -6.6, "upper_mark_eV": -1.5}}, "shares_within_0.3_eV_of_the_valence_band_top_percent": {"O 2p": 74, "Bi 6s": 19, "Mo 4d": 3, "Bi 6p": 2, "the rest": 3}, "shares_within_0.3_eV_of_the_conduction_band_bottom_percent": {"Mo 4d": 44, "O 2p": 18, "Bi 6p": 17, "Sb 5s": 10, "Sb 5p": 1, "the rest": 10}, "shares_of_the_highest_filled_state_percent": {"O 2p": 76, "Bi 6s": 20, "Bi 6p": 1, "the rest": 2}, "shares_of_the_lowest_empty_state_percent": {"Mo 4d": 39, "Bi 6p": 18, "O 2p": 15, "Sb 5s": 14, "Sb 5p": 2, "Bi 6s": 1, "the rest": 11}}, "structure": {"cell": {"a": 7.128, "b": 7.236, "c": 6.557}, "sites": [["Bi", "4k", 0, 0, 0.2512], ["Mo", "2b", 0.5, 0, 0], ["Sb", "2c", 0.5, 0, 0.5], ["O", "4g", 0.2423, 0, 0], ["O", "4h", 0.2184, 0, 0.5], ["O", "8n", 0, 0.3266, 0.2569]], "relaxed_in": "r²SCAN+U (U = 2.7 eV on Mo)", "starting_structure": "a calculated one from the Alexandria database"}, "ground_state": {"method": "r²SCAN+U", "program": "our DFT code", "energy_above_hull_meV_per_atom": 143, "magnetic_order": "antiferromagnetic"}, "notes_on_the_results": {"notes": ["The remaining notes are on the crystal's structure and ground state.", "The electrons with a U may settle in several states, and this is the lowest that a search found in this cell."]}, "run_times": {"this_property": ["Our DFT code, r²SCAN+U single point with density of states (24 atoms, 4×4×4 k-mesh, 9×9×9 k-mesh for the density of states, spin-polarised): 45 s on 16 vCPUs (AMD EPYC)."]}}